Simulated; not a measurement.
{"formula": "LiHoSe2", "space_group": "R-3m", "property": "effective masses", "method": {"name": "r²SCAN without spin–orbit coupling or phonons, as the bare bands' conductivity masses, averaged over each edge's carriers at 300 K", "program": "Our DFT code and BoltzTraP2 26.3.1", "known_error": "We have no test with 4f electrons in the core, and in our tests against HSE06 with spin–orbit coupling, r²SCAN's mean masses were 8% off for the electrons of 12 semiconductors and 13% off for the holes of nine, which were mostly too light."}, "notes": ["A carrier's mass is the harmonic mean over directions.", "The distance to the next band is the least at one k-point, among the states within 0.1 eV of the edge.", "Real 4f levels, which are left out, can lie within the gap, and then take the place of a band edge.", "Coordinates of k are in the reciprocal axes of the conventional cell.", "The remaining notes are on the crystal's structure and ground state.", "Ho is calculated as trivalent, with its 4f electrons held in the core, so their moment and levels are left out. Its PAW file is pslibrary's, regenerated with an added f projector that was set by agreement with VASP.", "The gap in r²SCAN is typically 20 to 30% too narrow, by our tests."], "caution": "The crystal's structure or ground state is in some doubt; see the notes after the results.", "structure": {"cell": {"a": 4.036, "c": 19.444}, "sites": [["Li", "3a", 0, 0, 0], ["Ho", "3b", 0, 0, 0.5], ["Se", "6c", 0, 0, 0.2501]], "relaxed_in": "r²SCAN", "starting_structure": "a calculated one from the Materials Project"}, "values": {"electron_mass_mₑ": 0.44, "electron_masses_by_direction_mₑ": {"in the ab plane": 0.4, "along c": 0.54}, "electron_density_of_states_mass_mₑ": 1.2, "effective_density_of_conduction_states_at_300_K_per_cm3": 3.1e+19, "conduction_bottom_at": "zone-boundary point k = (0, 0.5, 1)", "distance_to_the_next_conduction_band_eV": 2.56, "hole_mass_mₑ": 0.77, "hole_masses_by_direction_mₑ": {"in the ab plane": 1.8, "along c": 0.36}, "hole_density_of_states_mass_mₑ": 2.2, "effective_density_of_valence_states_at_300_K_per_cm3": 8.1e+19, "valence_top_at": "near k = (0.04, 0.04, 0)", "distance_to_the_next_valence_band_eV": 0.0}, "ground_state": {"method": "r²SCAN", "program": "our DFT code", "energy_above_hull_meV_per_atom": 0, "magnetic_order_without_4f_moments": "none"}, "notes_on_the_results": {"notes": ["The remaining notes are on the crystal's structure and ground state.", "Learned potentials relaxed some other structures of this formula and put them higher, and DFT didn't calculate them, so one may still be lower."]}, "run_times": {"this_property": ["Our DFT code, r²SCAN single point with band energies, 6 runs (4 atoms, 108 k-points): from 4 s (bands at 1 k-point) to 9 s (bands at 320 k-points) on 4 vCPUs (AMD EPYC), summing to 43 s.", "BoltzTraP2, band interpolation and Boltzmann transport (4 atoms, 4 bands, 499 irreducible k-points): 11 s on 4 vCPUs (Intel Xeon).", "Together these used 3.6 vCPU-minutes."]}}